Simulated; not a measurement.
{"step": "C6H6* → cyclo[CCHCHCHCHCH]* + H*", "covered_by": "Si*, 14 in the cell, or 14.4 a nm²", "abbreviations": {"C6H6": "benzene, C6H6"}, "face": "CsCl-type RuSi(110)", "about": "Part of a network of reactions for the thermal atomic layer deposition of RuSi on itself. The slab was cut from the crystal at rev-vdW-DF2's lattice (a = 2.931 Å), and is 6.3 Å thick, with its lowest 50% of atoms held and Ru and Si outermost. In rev-vdW-DF2 it had the lowest surface energy of 8 endings of 5 low-index faces that aren't polar, each in its smallest cell, at chemical potentials midway between those of the film's equilibria with its two neighbouring solids. In rev-vdW-DF2's tests of this slab with Cl, CO and an adatom, a finer k-mesh than the energies' moved an energy of adsorption by up to 0.03 eV (1.5%), a wider cell (where the site was the same) by 0.02 eV (1.1%), and more held layers by 0.04 eV (2.2%), where the percentages are of those energies' mean size. The film is taken to be this form of the crystal, though it may grow in another, or be amorphous.", "method": "Plane-wave PAW DFT in our DFT code. rev-vdW-DF2 made the structures and vibrations, from starts that learned potentials proposed, and r²SCAN+rVV10, optB88-vdW and RPBE are single points on those structures. optB88-vdW is close kin to rev-vdW-DF2, so their agreement shows little. RPBE has no dispersion, so it binds large fragments too weakly, to the slab and to each other. A star marks what is adsorbed. Energies are electronic, with no zero-point energy unless they say so. PET-MAD ran with D3 dispersion. The slab is Ru32Si32, with its lowest 32 atoms held, in a cell of 0.97 nm² by 27.5 Å, with a dipole correction. Its k-mesh is 2×2 shifted for structures and 3×3 for energies, which are extrapolated from a Gaussian smearing of 0.2 eV. Each energy had a search for lower electronic states. rev-vdW-DF2's also tested for a magnet, and the other methods have spin only where it found one. In a bond or a structure the slab's atoms are marked (s) and the layer's (l), and z is from the slab's highest atom under the layer alone. Atoms count as bonded within 1.22 times the sum of their covalent radii plus 0.1 Å, and hollows of different stacking aren't told apart. Wavenumbers are with the slab held still, so by the reduced mass the stretch of a bond to one of its atoms is too low, by up to about half where that atom is much the lighter. The layer is held still too, so the stretch of a heavy atom's bond to one of its light atoms can be several times too low. The layer serves as the surface. Its atoms stay near their places in the lowest arrangement found in which all touch the slab, and none of the slab's moves by over about 1.8 Å. Each energy is taken against that layer alone. Whatever the equation names is added to the whole layer. Whether such a layer would form, or last at a process's temperature, isn't tested here. Each reactant and product is at its lowest found, in a cell of its own with the whole layer.", "the_layer_alone_in_rev-vdW-DF2": {"copies_by_their_bonds": {"Si to 1 Ru and 1 Si": 10, "Si to 2 Ru and 1 Si": 4}, "contacts_of_bonding_length_between_copies": {"Si–Si": 22}}, "search": "The learned potential PET-MAD began 18 scans and 40 guesses with the bonds half made, and refined the lowest. DFT tried 2 of its lowest paths, and a lower one may exist. Moves between sites are taken to be faster than the step.", "known_errors": ["Against 15 barriers of small molecules on Ru, Rh, Ir and NiAl, derived from measurements (three are those of functionals that match molecular beams, one of them RPBE), the mean absolute error was 0.41 eV (46% of the mean size) in rev-vdW-DF2, 0.50 (55%) in r²SCAN+rVV10, 0.35 (39%) in optB88-vdW and 0.16 (18%) in RPBE. On average rev-vdW-DF2 put the 7 from the gas 0.56 eV (77%) too low, the 5 splittings on the surface 0.29 eV (31%) too low and the 3 recombinations 0.28 eV (22%) too high. In rev-vdW-DF2, 29 differences between them of over 0.2 eV (0.87 on average) were 58% off, and 86% had the right sign. So rev-vdW-DF2 missed our pass mark (0.2 eV and 25%, with differences under 50% off and 85% right in sign). RPBE met it. Trends between faces are barely tested. No measured case had a halogen, a precursor or a large ligand, or was on Mo or a silicide.", "That check is of clean faces. Among spectators only two values were checked, water's binding among O on Ru and CO's barrier to burning among O on Rh (with 0.44 of a layer, against the measured 0.5), and the mean absolute error was 0.18 eV (20% of the mean size) in rev-vdW-DF2, 0.33 (37%) in r²SCAN+rVV10, 0.18 (21%) in optB88-vdW and 0.27 (30%) in RPBE. These are too few for a pass.", "A lower arrangement may exist. A fragment that is no step's reactant has seldom had such a start.", "Of 161 random states and tops on covered faces, a search twice as long from another seed found one lower by over 0.1 eV for 29 (18%), by 1.12 eV at most, and only a higher one for 25. It found one for 1 of the 2 that had none.", "In 14 random cases with no spin in the narrower cells, VASP's r²SCAN+rVV10 gave the saddles' heights over their two ends within 0.008 eV of this program's on average (1.0% of their mean size), and 0.04 eV at worst."], "outcome": "The top is a saddle that was converged on DFT's forces, with a negative curvature along its mode. DFT relaxations from its two sides gave the structures before and after it. Those could stop at 0.05 eV/Å, so either may be a shelf and no true minimum.", "top_above_the_reactants_eV": {"covered": {"rev-vdW-DF2": 1.37, "r²SCAN+rVV10": 1.37, "optB88-vdW": 1.45, "RPBE": 1.32, "range": "0.13 eV, 9% of their mean size (0.08 eV without RPBE)"}, "clean": {"rev-vdW-DF2": 1.12, "r²SCAN+rVV10": 1.18, "optB88-vdW": 1.11, "RPBE": 0.89}}, "top_above_the_free_molecule_eV": {"covered": {"rev-vdW-DF2": 0.85, "r²SCAN+rVV10": 0.84, "optB88-vdW": 0.81, "RPBE": 1.58, "range": "0.77 eV, 75% of their mean size (0.04 eV without RPBE)", "signs": "agree"}, "clean": {"rev-vdW-DF2": 0.38, "r²SCAN+rVV10": 0.35, "optB88-vdW": 0.47, "RPBE": 1.57}}, "top_above_the_products_eV": {"covered": {"rev-vdW-DF2": 1.4, "r²SCAN+rVV10": 1.36, "optB88-vdW": 1.55, "RPBE": 1.59, "range": "0.23 eV, 16% of their mean size (0.19 eV without RPBE)"}, "clean": {"rev-vdW-DF2": 0.76, "r²SCAN+rVV10": 0.88, "optB88-vdW": 0.77, "RPBE": 0.51}}, "reaction_energy_eV": {"covered": {"rev-vdW-DF2": -0.02, "r²SCAN+rVV10": 0.01, "optB88-vdW": -0.1, "RPBE": -0.27, "range": "0.28 eV, of values near zero (0.11 eV without RPBE)", "signs": "too near zero to tell"}, "clean": {"rev-vdW-DF2": 0.36, "r²SCAN+rVV10": 0.3, "optB88-vdW": 0.34, "RPBE": 0.38}}, "rise_of_the_top_from_the_clean_face_eV": {"rev-vdW-DF2": 0.46, "r²SCAN+rVV10": 0.48, "optB88-vdW": 0.34, "RPBE": 0.01, "range": "0.47 eV, 146% of their mean size (0.14 eV without RPBE)", "signs": "too near zero to tell"}, "rates": {"about": "By transition-state theory, at kT/h over the highest in free energy of the top and the two sides, with no tunnelling, diffusion or count of equivalent paths. Where two fragments meet, a constant is per site, and is to be multiplied by both coverages. The adsorbate's atoms vibrate harmonically on a rigid slab, with imaginary modes and those under 50 cm⁻¹ raised to that, which understates the entropy of what is loosely bound. They leave out the layer's own vibrations and the entropy of its arrangements.", "°C": [200, 300, 400], "forward": {"rev-vdW-DF2_zero_point_change_to_the_top_eV": -0.18, "rev-vdW-DF2_prefactor_over_the_top_at_300_°C_per_s": "8.1e+11", "log10_rate_constant_per_s": {"rev-vdW-DF2": [-0.8, 1.4, 3.0], "r²SCAN+rVV10": [-0.8, 1.5, 3.1], "optB88-vdW": [-1.6, 0.8, 2.5], "RPBE": [-0.3, 1.9, 3.4], "range": [1.3, 1.1, 0.9], "range_without_RPBE": [0.8, 0.7, 0.6]}}, "backward": {"rev-vdW-DF2_zero_point_change_to_the_top_eV": -0.09, "rev-vdW-DF2_prefactor_over_the_top_at_300_°C_per_s": "5.0e+12", "log10_rate_constant_per_s": {"rev-vdW-DF2": [-1.3, 1.2, 2.9], "r²SCAN+rVV10": [-0.9, 1.5, 3.2], "optB88-vdW": [-3.0, -0.2, 1.8], "RPBE": [-3.4, -0.6, 1.5], "range": [2.5, 2.1, 1.7], "range_without_RPBE": [2.1, 1.7, 1.4]}}, "from_the_gas": {"about": "Of an ideal gas that is trapped at every collision, and then either leaves or takes this step, on 15 sites a nm².", "collisions_per_site_and_s_at_10_Pa": [9100.0, 8300.0, 7700.0], "log10_chance_per_collision": {"rev-vdW-DF2": [-11.0, -9.5, -8.4], "r²SCAN+rVV10": [-10.9, -9.4, -8.4], "optB88-vdW": [-10.6, -9.2, -8.2], "RPBE": [-18.8, -16.0, -13.9], "range": [8.2, 6.8, 5.7], "range_without_RPBE": [0.4, 0.3, 0.2]}}}, "in_rev-vdW-DF2": {"apart": {"C6H6*": "no bond to the slab", "cyclo[CCHCHCHCHCH]*": "C to 1 Si", "H*": "H to 1 Si"}, "along_the_path": {"before": {"eV_against_the_top_on_the_structures_mesh": -1.36, "parting_C9–H10_Å": 1.09, "bonded": "no bond to the slab"}, "top": {"eV_against_the_top_on_the_structures_mesh": 0.0, "parting_C9–H10_Å": 1.34, "bonded": "C to 1 Si; H to 1 Si"}, "after": {"eV_against_the_top_on_the_structures_mesh": -1.07, "parting_C9–H10_Å": 3.25, "bonded": "C to 1 Si; H to 1 Si"}}, "at_the_top": {"bonds_to_the_slab_Å": {"C9–Si(l)": [2.05], "H10–Si(l)": [1.87]}, "own_bonds_Å": {"C1–C3": 1.4, "C3–C5": 1.4, "C5–C7": 1.39, "C7–C9": 1.43, "C9–H10": 1.34, "C1–C11": 1.39, "C9–C11": 1.43}, "bader_charge_e": -0.49, "bader_charges_e": {"C1": -0.01, "C3": -0.02, "C5": -0.01, "C7": -0.02, "C9": -0.51, "C11": -0.02}, "work_function_eV": {"the_layer_alone": 4.31, "with_it": 3.76}, "wavenumbers_cm-1": "728i 54 58 71 164 209 232 379 472 603 628 663 730 795 881 910 940 967 970 977 1018 1051 1085 1148 1177 1279 1329 1419 1444 1533 1568 3039 3041 3078 3083 3102", "structure_Å": "C1 0.00 0.00 6.58; H2 -0.94 -0.18 7.10; C3 1.16 0.29 7.30; H4 1.13 0.35 8.39; C5 2.36 0.52 6.61; H6 3.27 0.76 7.16; C7 2.40 0.45 5.22; H8 3.34 0.65 4.71; C9 1.23 0.16 4.46; H10 1.41 -0.85 3.60; C11 0.03 -0.07 5.19; H12 -0.89 -0.32 4.65; Si(l) 1.11 0.94 2.57; Si(l) 1.64 -1.89 2.06"}}, "notes": ["C6H6* is bound differently on the clean face (C to 1 Ru (×4)), so the two faces' values are of unlike states.", "In RPBE the reactant lies above the free molecule at this structure, so barriers and rates from that state mean little there."], "doubts": ["Some of these results are doubtful; see the notes after them."], "notes_on_the_results": {"doubts": ["cyclo[CCHCHCHCHCH]* moves an atom of the slab or the layer by 0.92 Å, so it doesn't simply lie on the face as that was cut.", "H* moves distant atoms of the slab or the layer by up to 1.03 Å, so its energy may include a change of the face itself."]}, "run_times": ["a search for a fragment's layers with the learned potential PET-MAD (84 atoms): 1,604 s on 16 vCPUs (AMD EPYC).", "anneals by molecular dynamics, and relaxations with a learned potential, and not DFT (78 atoms): 102 s on one shared H100.", "relaxations with a learned potential, and not DFT (78 atoms): 2 s on one shared H100.", "rev-vdW-DF2 relaxation of a slab in our DFT code, 5 runs (78 atoms): 53 to 91 s each on 16 vCPUs (AMD EPYC).", "rev-vdW-DF2 single point on a slab in our DFT code, with a search for lower electronic states, 4 runs (78 to 90 atoms): 35 to 271 s each on 16 vCPUs (AMD EPYC, Intel Xeon).", "a search for a fragment's poses with the learned potential PET-MAD (90 atoms): 628 s on 16 vCPUs (AMD EPYC).", "a search for a step's saddles with the learned potential PET-MAD (90 atoms): 2,637 s on 16 vCPUs (Intel Xeon).", "rev-vdW-DF2 search for a saddle and its ends in our DFT code, with the learned potential PET-MAD choosing the steps (90 atoms): 2,056 s on 16 vCPUs (Intel Xeon).", "r²SCAN+rVV10 single point on a slab in our DFT code, with a search for lower electronic states, 2 runs (78 to 90 atoms): 116 to 134 s each on 16 vCPUs (AMD EPYC, Intel Xeon).", "optB88-vdW single point on a slab in our DFT code, with a search for lower electronic states, 2 runs (78 to 90 atoms): 30 to 59 s each on 16 vCPUs (AMD EPYC, Intel Xeon).", "RPBE single point on a slab in our DFT code, with a search for lower electronic states, 2 runs (78 to 90 atoms): 29 to 43 s each on 16 vCPUs (AMD EPYC, Intel Xeon).", "rev-vdW-DF2 force constants of an adsorbate by finite differences in our DFT code, 2 runs (90 atoms): 422 to 524 s each on 16 vCPUs (AMD EPYC)."]}